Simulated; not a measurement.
{"formula": "Na2AgSbCl8", "space_group": "P2/m", "property": "Bader charges", "method": {"name": "r²SCAN+rVV10, with Bader's analysis of the density", "program": "our DFT code", "known_error": "In our tests on over 100 crystals, our DFT code's and VASP's mean charges of an element differed by 0.01 e in the median, and by about 0.3 e at most, in perchlorates, where our DFT code's match a calculation with all the electrons."}, "notes": ["Sites are numbered by element in the order of the structure's list, and are given only where an element's atoms differ by 0.05 e or more.", "A Bader charge is not an oxidation state: in a salt it's usually smaller, and in an alloy it also counts how the atoms share the space.", "Our own script averages the atoms' charges, and gives any maximum of the density on a bond between two like atoms of a non-metal or metalloid to those atoms.", "The values leave out spin–orbit coupling.", "The remaining notes are on the crystal's structure and ground state.", "r²SCAN+rVV10 puts Cu's and Ag's filled d levels too high, so such a compound's gap is typically 1 to 2 eV too narrow, and can close."], "values": {"mean_charges_e": {"Na": 0.89, "Ag": 0.6, "Sb": 2.35, "Cl": -0.59}, "charges_of_unlike_sites_e": {"Cl1": -0.72, "Cl2": -0.58, "Cl3": -0.53}, "mean_basin_volumes_Å3": {"Na": 9.7, "Ag": 23.0, "Sb": 12.4, "Cl": 32.3}}, "structure": {"cell": {"a": 5.917, "b": 8.562, "c": 6.244, "beta": 94.07}, "sites": [["Na", "2i", 0, 0.2322, 0], ["Ag", "1g", 0.5, 0, 0.5], ["Sb", "1h", 0.5, 0.5, 0.5], ["Cl", "2m", 0.2221, 0, 0.1998], ["Cl", "2n", 0.2545, 0.5, 0.172], ["Cl", "4o", 0.2757, 0.2989, 0.6441]], "relaxed_in": "r²SCAN+rVV10", "starting_structure": "a calculated one from the Alexandria database"}, "ground_state": {"method": "r²SCAN+rVV10", "program": "our DFT code", "energy_above_hull_meV_per_atom": 81, "magnetic_order": "none"}, "run_times": {"this_property": ["Our DFT code, r²SCAN+rVV10 single point with Bader charges (12 atoms, 126 k-points): 12 s on 16 vCPUs (Intel Xeon)."]}}